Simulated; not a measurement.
{"formula": "SnO2", "space_group": "Pbcn", "property": "surface energy and band edges", "of": {"face": "(0 2 3)", "termination": "Sn0.25O0.5 (out of SnO2), with Sn0.75O1.5 (out of SnO2) at 1.44 Å and SnO2 at 2.91 Å beneath it as cut"}, "method": {"name": "r²SCAN on a slab, with HSE06 for the band edges that are marked so", "program": "dft", "known_error": "In our tests on ten faces, ionisation energies were on average 0.4 eV off in HSE06 and 0.8 in r²SCAN, and up to 1.1 and 1.7 too low (MgO), and seven faces' affinities 0.3 and 0.4 eV off on average, and up to 0.9 and 1.2; the surface energy is untested."}, "notes": ["The band edges are the crystal's own, and leave out the face's states in the gap.", "The cut isn't flat, but goes round some atoms.", "The cut breaks 16.8 Sn–O (2.04 to 2.11 Å) bonds per nm², for the two new faces together.", "The slab is bare and stoichiometric. A learned potential (PET-OMat) chose its cut and starting positions, from which r²SCAN relaxed it, with its middle held. A reconstruction may have been missed.", "The values leave out spin–orbit coupling.", "The remaining notes are on the crystal's structure and ground state.", "The gap of an oxide of Zn, Cd, In or tetravalent Sn in r²SCAN is often half the real one."], "caution": "Some of these results are doubtful; see the notes after them.", "structure": {"cell": {"a": 4.731, "b": 5.745, "c": 5.239}, "sites": [["Sn", "4c", 0, 0.1651, 0.25], ["O", "8d", 0.2298, 0.1077, 0.5789]], "relaxed_in": "r²SCAN", "starting_structure": "a calculated one from the Open Quantum Materials Database", "slab": {"atoms": 132, "thickness_A": 16.4, "surface_cell": {"a": 4.73, "b": 20.17, "gamma": 90.0}}}, "values": {"surface_energy_J_per_m2": 1.89, "ionisation_energy_eV": 7.6, "electron_affinity_eV": 5.53, "ionisation_energy_hse06_eV": 8.45, "electron_affinity_hse06_eV": 5.31, "gap_at_face_eV": 1.03, "filled_surface_states_above_valence_top_eV": 0.92, "empty_surface_states_below_conduction_bottom_eV": 0.12, "tensile_surface_stress_averaged_over_directions_N_per_m": 0.6, "outer_atoms_move_out_from_slab_middle_A": {"Sn": -0.35, "O": {"least": -0.01, "greatest": 0.2}}}, "measured": ["Measured on SnO2 (P42/mnm): electron affinity 4.8 eV.", "Measured on SnO2 (rutile, P42/mnm): ionisation energy 8.5 eV.", "Measured on SnO2 (P42/mnm): ionisation energy 7.9 eV (valence band maximum relative to vacuum)."], "ground_state": {"method": "r²SCAN", "program": "dft", "energy_above_hull_meV_per_atom": 17, "magnetic_order": "none"}, "notes_on_the_results": {"notes": ["The surface stress isn't converged with thickness: a thinner slab gives 0.4 N/m.", "Another cut of this face gives 1.82 J/m².", "The remaining notes are on the crystal's structure and ground state.", "The crystal lies 17 meV per atom above another structure of this formula, one from the Materials Project in space group P4_2/mnm."]}, "run_times": {"this_property": ["The learned potential PET-OMat, first guess at the structure, which DFT may not use (12 atoms): 10 s on 4 vCPUs (Intel Xeon).", "The learned potential PET-OMat, screening and relaxations of candidate slabs, 3 runs (at most 128 atoms): from 39 s (1 face) to 4.9 min (13 faces) on 16 vCPUs, summing to 7.6 min.", "r²SCAN relaxation in a fixed cell (36 atoms, 12 k-points, cell with vacuum, 5 steps): 34 s on 4 vCPUs (AMD EPYC 9R45).", "r²SCAN relaxation in a fixed cell, 7 runs (cell with vacuum): from 7 s (24 atoms, 16 k-points, 5 steps) to 63 s (132 atoms, 4 k-points, 5 steps) on 16 vCPUs (AMD EPYC), summing to 3.8 min.", "r²SCAN single point, 7 runs: from 7 s (12 atoms, 85 k-points) to 53 s (36 atoms, 12 k-points, cell with vacuum) on 4 vCPUs, summing to 2.1 min.", "r²SCAN single point, 8 runs (cell with vacuum): from 13 s (36 atoms, 20 k-points) to 2.9 min (132 atoms, 5 k-points) on 16 vCPUs, summing to 5.7 min.", "r²SCAN single point with band energies, 4 runs (cell with vacuum): from 26 s (36 atoms, 20 k-points, bands at 38 k-points) to 2.8 min (132 atoms, 5 k-points, bands at 13 k-points) on 16 vCPUs (AMD EPYC), summing to 5.1 min.", "r²SCAN single point with band energies, 2 runs (12 atoms, bands at 1 k-point): 6 s (64 k-points) and 6 s (54 k-points) on 4 vCPUs (AMD EPYC).", "HSE06 single point with band energies (12 atoms, 64 k-points, bands at 2 k-points): 26 s on 16 vCPUs (Intel Xeon).", "HSE06 single point, 2 runs (cell with vacuum): 56 s (24 atoms, 9 k-points) and 3.0 min (36 atoms, 6 k-points) on 16 vCPUs (AMD EPYC).", "HSE06 single point, 2 runs (84 atoms, 3 k-points, cell with vacuum): 11 to 17 min each on 32 vCPUs (AMD EPYC).", "Together these used 22 vCPU-hours.", "These runs were for 4 cuts of its faces together."]}}